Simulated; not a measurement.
{"title": "The residual resistivity of W (bcc) with Pd on sites of W, 3.0 for each 100 of all its sites", "composition, at.%": {"W": 97.0, "Pd": 3.0}, "the perfect crystal": "W (bcc), Im-3m (229)", "series": ["The residual resistivity of W (bcc) with Pd on sites of W", "The residual resistivity of W (bcc) with defects, about 3 for each 100 of all the crystal's sites", "The residual resistivity of metals with Pd on sites of the host, about 3 for each 100 of all the crystal's sites"], "method": "The Kubo–Greenwood formula, summed by our own script on the levels and velocities of plane-wave PAW DFT in VASP 6.6.1, in r²SCAN, PBEsol and LDA, all on structures that PBEsol relaxed at 400 eV on 2×2×2 k-points. Each method has one self-consistent run on each cell, on 8 other inequivalent k-points, at 400 eV, with a Gaussian smearing of 0.1 eV and the PBE PAW datasets Pd and W. These cells have no spin, since PBEsol, begun with parallel moments, had kept none over 0.15 μB by the end of its relaxation, though its iterations can lose weak ones. A periodic cell conducts perfectly by itself, so each one's conductivity, as a mean over directions, was summed with an added scattering rate η of 0.1 to 0.5 eV (a Lorentzian's half width), and fitted to 1/(ρ + aη) + cη. The result is the cells' mean ρ, and the extrapolation is our own. The atoms are at rest, so it leaves out phonons, as well as grain boundaries, surfaces, spin–orbit coupling and localisation beyond the cell.", "structures found by": "Three supercells of different shapes each had 200 W sites. In each, 6 random W atoms were replaced by Pd. Each cell was shaken and relaxed on the learned potential PET-MAD, and PBEsol then relaxed its atoms and its cell. The disorder is frozen in, and wasn't annealed. We didn't calculate whether the crystal would hold so much, or would hold it in this form, so a real film may instead have other defects, clusters or a second phase.", "our tests": "We compared about 680 of our results with about 3 defects for each 100 sites, in PBEsol, with the dilute limit by another method and program, which they needn't match exactly. In hosts with ample carriers, about 530 defects with no spin gave a median of 0.99 times that limit, with four fifths between 0.78 and 1.22 times, and all between 0.3 and 2.5. Another 70 weak scatterers, whose limit is under 5 µΩ·cm, gave 0.8 to 2.3 times, and 34 that were run with spin 0.2 to 1.9. In semimetals and other hosts with few carriers, 46 gave 0.1 to 3.3 times. That leaves out the cases that we call unresolved and ten whose guests lay in another place, and no larger amount was compared. The functionals share these errors, so their spread is no bound on them.", "lab check": "This method narrowly passed its lab check on crystals. r²SCAN (or PBEsol, for three with moments) was off by a factor of 1.32 on average, where our limit for passing is 1.35, against the measured residual resistivities of 21 crystals with 2 to 26% of vacancies or solutes. It gave 0.6 to 1.3 times the measured value, but 3.5 times for one nitride whose perfect crystal is unstable. It put in the right order all ten pairs that differ only in amount, and whose measured values differ by over 20%. None had interstitials or exchanged atoms, and none was of NiAl, TiN, Ru, Mo, Rh or Ir.", "results": {"r²SCAN": {"the residual resistivity, in µΩ·cm": 23.7, "the same from each cell alone, µΩ·cm": [23.2, 24.3, 23.7], "the same from η of 0.2 to 0.6 eV, µΩ·cm": 26.8, "the same for the perfect crystal, which should give zero, µΩ·cm": 0.1, "states at the Fermi level, per eV and atom": 0.46, "the perfect crystal's states there": 0.4}, "PBEsol": {"the residual resistivity, in µΩ·cm": 22.9, "the same from each cell alone, µΩ·cm": [22.0, 23.3, 23.3], "the same from η of 0.2 to 0.6 eV, µΩ·cm": 25.6, "the same for the perfect crystal, which should give zero, µΩ·cm": 0.1, "states at the Fermi level, per eV and atom": 0.51, "the perfect crystal's states there": 0.44}, "LDA": {"the residual resistivity, in µΩ·cm": 22.0, "the same from each cell alone, µΩ·cm": [21.4, 20.3, 24.4], "the same from η of 0.2 to 0.6 eV, µΩ·cm": 24.5, "the same for the perfect crystal, which should give zero, µΩ·cm": 0.1, "states at the Fermi level, per eV and atom": 0.52, "the perfect crystal's states there": 0.45}}, "the methods' range, as % of their mean": 7, "the resistivity over the number of defects for each 100 of all the sites, µΩ·cm": {"r²SCAN": 7.9, "PBEsol": 7.6, "LDA": 7.3}, "each element's rough share of the states at the Fermi level within the atoms' spheres, in r²SCAN, %": {"W": 95, "Pd": 5}, "the relaxed cells, in PBEsol": {"density, g/cm³": 19.4, "the perfect crystal's density, g/cm³": 19.7, "swelling over the perfect crystal with as many sites, % by volume (unsure by 0.5 points or more)": -0.2, "the largest principal strain of any cell against the perfect crystal, at equal volumes, % (unsure by up to 2 points)": 0.1, "rms move of the atoms from their sites, Å": 0.02, "shortest and typical distance from an atom of the first element to the nearest of the second, Å": {"Pd–Pd": [2.79, 5.34], "Pd–W": [2.7, 2.74], "W–W": [2.66, 2.7]}}, "the first cell": {"vectors, Å": [[-3.142, -6.284, -12.568], [3.141, -12.565, 6.283], [-14.141, -1.571, 4.714]], "atoms, Å": [["Pd", -7.86, -10.99, -4.72], ["Pd", -9.42, -15.7, -0.01], ["Pd", -4.71, -11.0, 1.57], ["Pd", -12.58, -6.29, 3.14], ["Pd", -9.44, -3.16, 3.16], ["Pd", -7.83, -1.54, 1.55], ["W", -9.45, -18.86, -3.12], ["W", -7.86, -17.3, -4.73], ["W", -6.29, -15.71, -6.28], ["W", -6.26, -18.84, -3.11], ["W", -4.72, -17.28, -4.71], ["W", -3.15, -15.71, -6.28], ["W", -1.57, -14.14, -7.85], ["W", -1.57, -17.28, -4.71], ["W", -14.14, -14.13, -4.71], ["W", -12.57, -12.56, -6.28], ["W", -14.15, -17.28, -1.57], ["W", -12.57, -15.71, -3.14], ["W", -11.0, -14.13, -4.72], ["W", -9.44, -12.59, -6.3], ["W", -7.85, -11.0, -7.81], ["W", -6.29, -9.43, -9.43], ["W", -4.73, -7.85, -10.99], ["W", -12.57, -18.85, 0.01], ["W", -11.02, -17.29, -1.58], ["W", -9.42, -15.72, -3.11], ["W", -7.86, -14.12, -4.72], ["W", -6.27, -12.59, -6.3], ["W", -4.71, -11.0, -7.85], ["W", -3.14, -9.43, -9.43], ["W", -7.84, -17.3, -1.6], ["W", -6.29, -15.71, -3.14], ["W", -4.71, -14.14, -4.71], ["W", -3.14, -12.57, -6.28], ["W", -1.57, -10.99, -7.87], ["W", -4.71, -17.27, -1.56], ["W", -3.15, -15.71, -3.14], ["W", -1.56, -14.14, -4.71], ["W", 0.0, -15.71, -3.14], ["W", -15.71, -9.43, -6.29], ["W", -14.16, -7.82, -7.84], ["W", -14.13, -10.99, -4.71], ["W", -12.56, -9.41, -6.32], ["W", -10.99, -7.83, -7.88], ["W", -14.14, -14.14, -1.57], ["W", -12.58, -12.56, -3.15], ["W", -10.96, -10.99, -4.71], ["W", -9.45, -9.4, -6.3], ["W", -7.85, -7.86, -7.85], ["W", -6.28, -6.29, -9.43], ["W", -12.54, -15.71, 0.0], ["W", -11.03, -14.12, -1.59], ["W", -9.44, -12.59, -3.12], ["W", -6.26, -9.4, -6.3], ["W", -4.71, -7.85, -7.86], ["W", -3.14, -6.28, -9.43], ["W", -11.02, -17.3, 1.59], ["W", -7.84, -14.12, -1.59], ["W", -6.26, -12.57, -3.13], ["W", -4.75, -11.0, -4.7], ["W", -3.14, -9.43, -6.28], ["W", -15.71, -9.43, -3.14], ["W", -7.84, -17.3, 1.59], ["W", -6.32, -15.71, 0.0], ["W", -4.71, -14.14, -1.56], ["W", -3.14, -12.56, -3.15], ["W", -1.58, -11.0, -4.72], ["W", -3.15, -15.71, 0.0], ["W", -1.56, -14.14, -1.58], ["W", 0.0, -12.57, -3.14], ["W", 0.0, -15.71, 0.0], ["W", -14.14, -7.86, -4.72], ["W", -12.56, -6.25, -6.28], ["W", -14.14, -11.0, -1.57], ["W", -12.57, -9.42, -3.16], ["W", -11.0, -7.86, -4.73], ["W", -9.42, -6.28, -6.27], ["W", -12.57, -12.56, 0.0], ["W", -11.0, -10.99, -1.57], ["W", -9.44, -9.41, -3.12], ["W", -7.86, -7.89, -4.71], ["W", -6.28, -6.28, -6.28], ["W", -4.71, -4.71, -7.85], ["W", -12.57, -15.7, 3.14], ["W", -11.02, -14.12, 1.59], ["W", -9.43, -12.6, 0.0], ["W", -7.86, -10.99, -1.61], ["W", -6.26, -9.41, -3.13], ["W", -4.72, -7.85, -4.71], ["W", -3.14, -6.28, -6.28], ["W", -9.42, -15.71, 3.11], ["W", -7.84, -14.12, 1.59], ["W", -6.3, -12.59, -0.02], ["W", -4.72, -10.99, -1.53], ["W", -3.14, -9.42, -3.15], ["W", -1.58, -7.86, -4.72], ["W", -6.28, -15.71, 3.15], ["W", -4.71, -14.1, 1.58], ["W", -3.12, -12.58, -0.02], ["W", -1.57, -11.0, -1.57], ["W", -14.14, -11.0, 1.57], ["W", -1.58, -14.14, 1.57], ["W", 0.0, -12.57, 0.0], ["W", 1.57, -14.13, 1.57], ["W", -15.72, -6.29, -3.14], ["W", -14.14, -7.85, -1.57], ["W", -12.57, -6.29, -3.13], ["W", -12.57, -9.43, 0.0], ["W", -11.01, -7.85, -1.57], ["W", -9.42, -6.29, -3.14], ["W", -7.85, -4.71, -4.71], ["W", -12.58, -12.55, 3.15], ["W", -10.99, -11.0, 1.57], ["W", -9.42, -9.45, 0.0], ["W", -7.87, -7.85, -1.57], ["W", -6.28, -6.28, -3.14], ["W", -4.71, -4.71, -4.71], ["W", -11.0, -14.14, 4.72], ["W", -9.43, -12.56, 3.14], ["W", -7.82, -10.99, 1.56], ["W", -6.3, -9.41, -0.02], ["W", -4.71, -7.85, -1.57], ["W", -3.14, -6.28, -3.14], ["W", -1.57, -4.71, -4.71], ["W", -9.43, -15.71, 6.27], ["W", -7.86, -14.15, 4.72], ["W", -6.29, -12.58, 3.17], ["W", -3.12, -9.4, -0.02], ["W", -1.57, -7.85, -1.58], ["W", -4.72, -14.14, 4.75], ["W", -3.12, -12.59, 3.17], ["W", -1.61, -10.99, 1.57], ["W", 0.0, -9.43, 0.0], ["W", -1.57, -14.14, 4.72], ["W", 0.0, -12.57, 3.15], ["W", 1.56, -10.99, 1.57], ["W", -14.14, -4.71, -1.57], ["W", -14.16, -7.87, 1.55], ["W", -12.58, -6.29, 0.03], ["W", -11.01, -4.72, -1.58], ["W", -12.57, -9.38, 3.14], ["W", -10.98, -7.87, 1.55], ["W", -9.42, -6.29, 0.0], ["W", -7.86, -4.71, -1.58], ["W", -6.29, -3.14, -3.14], ["W", -11.0, -11.0, 4.71], ["W", -9.43, -9.41, 3.14], ["W", -7.86, -7.85, 1.57], ["W", -6.28, -6.29, 0.0], ["W", -4.7, -4.72, -1.57], ["W", -3.15, -3.14, -3.14], ["W", -10.99, -14.13, 7.86], ["W", -9.44, -12.56, 6.28], ["W", -7.87, -10.99, 4.7], ["W", -6.3, -9.4, 3.17], ["W", -4.72, -7.89, 1.57], ["W", -3.15, -6.28, 0.0], ["W", -1.53, -4.71, -1.57], ["W", -7.85, -14.12, 7.84], ["W", -6.32, -12.55, 6.27], ["W", -4.72, -11.0, 4.68], ["W", -3.12, -9.41, 3.17], ["W", -1.58, -7.86, 1.57], ["W", -0.02, -6.3, 0.02], ["W", -3.13, -12.55, 6.27], ["W", -1.57, -10.99, 4.71], ["W", 0.01, -9.42, 3.14], ["W", 0.0, -12.57, 6.29], ["W", 1.57, -11.0, 4.71], ["W", -14.16, -4.69, 1.55], ["W", -11.0, -4.71, 1.5], ["W", -9.44, -3.15, 0.02], ["W", -12.57, -9.43, 6.29], ["W", -10.98, -7.87, 4.73], ["W", -9.46, -6.25, 3.14], ["W", -7.84, -4.71, 1.55], ["W", -6.27, -3.17, -0.01], ["W", -11.0, -10.99, 7.85], ["W", -9.42, -9.43, 6.29], ["W", -7.87, -7.85, 4.71], ["W", -6.3, -6.28, 3.14], ["W", -4.71, -4.72, 1.59], ["W", -3.15, -3.14, 0.0], ["W", -1.56, -1.57, -1.57], ["W", -9.43, -12.58, 9.42], ["W", -7.85, -10.99, 7.86], ["W", -6.28, -9.43, 6.3], ["W", -4.72, -7.86, 4.71], ["W", -3.15, -6.28, 3.14], ["W", -1.58, -4.71, 1.57], ["W", -0.01, -3.12, 0.01], ["W", -1.56, -7.85, 4.71], ["W", 0.0, -6.28, 3.14], ["W", -12.53, -3.18, 3.14], ["W", -12.58, -6.29, 6.25], ["W", -10.99, -4.71, 4.76], ["W", -7.82, -4.73, 4.72], ["W", -6.3, -3.17, 3.16], ["W", -4.75, -1.57, 1.57], ["W", -11.0, -14.14, 11.0]]}, "run_times": ["relaxations with the learned potential PET-MAD, and not DFT, 4 runs (200 atoms): 24 to 30 s each on 4 vCPUs (AMD EPYC, Intel Xeon).", "PBEsol test for moments, in VASP, 3 runs (200 atoms): 1,228 to 2,830 s each on 32 vCPUs (AMD EPYC).", "PBEsol relaxation, in VASP, 4 runs (200 atoms): 775 to 2,724 s each on 32 vCPUs (AMD EPYC, Intel Xeon).", "r²SCAN single point with optical matrix elements, in VASP, 6 runs (200 atoms): 2,029 to 3,383 s each on 32 vCPUs (AMD EPYC, Intel Xeon).", "PBEsol single point with optical matrix elements, in VASP, 6 runs (200 atoms): 1,462 to 2,057 s each on 32 vCPUs (AMD EPYC, Intel Xeon).", "LDA single point with optical matrix elements, in VASP, 6 runs (200 atoms): 1,051 to 3,224 s each on 32 vCPUs (AMD EPYC, Intel Xeon)."]}